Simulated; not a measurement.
{"formula": "Cu6Zn2Si", "space_group": "C2/m", "property": "plasma frequency and Fermi velocity", "method": {"name": "r²SCAN", "program": "The DFT code and BoltzTraP2 26.3.1", "known_error": "In our tests on 28 metals, its plasma frequencies missed the measured ones by 13% in the median and were mostly too high, most of all in the magnets Fe and FeSn, at 1.7 and 2.6 times the measured."}, "notes": ["BoltzTraP2 interpolated the bands from 12178 irreducible k-points. The sums over the Fermi surface are at 300 K, without spin–orbit coupling. The plasma frequency is Drude's, unscreened. All electrons are taken to have one mean free path λ, which isn't calculated. Correlations that make electrons heavier are left out."], "structure": {"cell": {"a": 10.973, "b": 3.58, "c": 5.803, "beta": 108.99}, "sites": [["Cu", "4i", 0.2203, 0, 0.3296], ["Cu", "4i", 0.3394, 0, 0.9985], ["Cu", "4i", 0.4454, 0, 0.6669], ["Zn", "4i", 0.1182, 0, 0.6706], ["Si", "2a", 0, 0, 0]], "relaxed_in": "r²SCAN", "starting_structure": "a calculated one from the Alexandria database"}, "values": {"plasma_frequency_eV": 7.56, "rms_fermi_velocity_1e5_m_per_s": 10.1, "resistivity_times_mean_free_path_1e-16_ohm_m2": 9.05, "lowest_plasma_frequency_eV": 6.67, "highest_plasma_frequency_eV": 8.15, "resistivity_times_mean_free_path_along_best_axis_1e-16_ohm_m2": 7.93, "resistivity_times_mean_free_path_along_worst_axis_1e-16_ohm_m2": 11.2}, "ground_state": {"method": "r²SCAN", "program": "dft", "energy_above_hull_meV_per_atom": 31, "magnetic_order": "none"}, "notes_on_the_results": {"notes": ["The plasma frequency is 8.15 eV along b, 7.78 at 12° from a and 6.67 at 12° from the normal to the ab plane, with a root mean square of 7.56. On their own k-mesh, these sums have 0.26 states per eV and atom at the Fermi level.", "The resistivity times λ is 7.93 × 10⁻¹⁶ Ω m² along b, 8.64 at 15° from a and 11.2 at 15° from the normal to the ab plane, with a harmonic mean of 9.05."]}, "run_times": {"this_property": ["r²SCAN single point with band energies, 23 runs (9 atoms, 432 k-points): from 9 s (bands at 218 k-points) to 37 s (bands at 320 k-points) on 16 vCPUs, summing to 7.0 min.", "BoltzTraP2, band interpolation and Boltzmann transport, 3 runs (9 atoms, 5 bands): from 13 s (531 irreducible k-points) to 22 s (1,513 irreducible k-points) on 4 vCPUs (AMD EPYC), summing to 52 s.", "BoltzTraP2, band interpolation and Boltzmann transport, 2 runs (9 atoms, 5 bands): 68 s (4,302 irreducible k-points) and 6.2 min (12,178 irreducible k-points) on 32 vCPUs.", "Together these used 5.8 vCPU-hours."]}}